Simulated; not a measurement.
{"formula": "C2H8B2F6LiNO", "space_group": "Cmcm", "property": "lattice thermal conductivity", "of": {"temperature_K": 300}, "method": {"name": "the phonons' Boltzmann equation with three-phonon, four-phonon and isotope scattering, and wave-like tunnelling between branches, on forces from r²SCAN+rVV10", "program": "The DFT code, phono3py 4.13 and FourPhonon 1.3, with our own scripts for the force constants", "known_error": "In our tests near 300 K, some in PBEsol, crystals that were too anharmonic for this method or had imaginary modes came out at 0.3 to 4 times the measured value."}, "notes": ["An element's sites are numbered in the order in which the structure lists them.", "Wavevectors q are in the reciprocal axes of the conventional cell. After ≡ comes the shortest equivalent one.", "The remaining notes are on the crystal's structure and ground state.", "The gap in r²SCAN+rVV10 is typically 20 to 30% too narrow, by our tests."], "caution": "Some of these results are doubtful; see the notes after them.", "structure": {"cell": {"a": 8.963, "b": 11.374, "c": 7.402}, "sites": [["Li", "4a", 0, 0, 0], ["B", "8g", 0.1478, 0.1831, 0.25], ["C", "8f", 0, 0.3382, 0.087], ["O", "4c", 0, 0.9167, 0.25], ["N", "4c", 0, 0.2607, 0.25], ["H", "8f", 0, 0.2845, 0.5342], ["H", "8g", 0.0859, 0.8648, 0.25], ["H", "16h", 0.0998, 0.3928, 0.0886], ["F", "8g", 0.2286, 0.7571, 0.25], ["F", "16h", 0.1508, 0.1126, 0.0953]], "relaxed_in": "r²SCAN+rVV10", "starting_structure": "a measured one from the Crystallography Open Database"}, "values": {"conductivity_W_per_m_K": null}, "ground_state": {"method": "r²SCAN+rVV10", "program": "dft", "energy_above_hull_meV_per_atom": 86, "magnetic_order": "none"}, "notes_on_the_results": {"notes": ["The conductivity isn't settled, since the calculation gives its phonons a mean width of 36.0% of their frequencies, counting none as over 100%, which is too wide for the method, whose limit is 8%. That width may be the method's error, since the crystal has stiff bonds, with phonons up to 3709 cm⁻¹, and where such bonds swing, as in a molecular ion, this method can overstate four-phonon scattering. Without four-phonon scattering, whose calculated rates are unsure once they are so high, the mean width would be 3.3%. The fitted force constants give no imaginary phonon.", "Much of the heat would pass by tunnelling between modes, which this method overestimates in a crystal of weakly bound layers, chains or molecules. The solution itself came to 2.17 W/(m K), as a mean over directions. That and the figures below may be far off, and count as no values. In our tests, crystals that were too anharmonic mostly came out at 0.4 to 0.9 times their measured conductivities, but CuI at 4 times. The force constants were fitted to the forces in 36 randomly displaced supercells, with Born charges found by perturbation theory with r²SCAN.", "By direction, the solution came to 2.58 W/(m K) along a, 1.96 along b and 1.95 along c. The lowest isn't settled, since much of it is tunnelling between modes, which this method overestimates across weakly bound layers or chains. The middle principal value, 1.96, may be too high, since 88% of it is tunnelling between modes, which this method overestimates across weakly bound chains or molecules.", "The heat capacity is 2.23 MJ/(m³ K). In displacements as large as classical thermal motion's, the cubic forces are 13% of the harmonic ones. The strongest bonds set that figure, which says little of a loosely held atom. Over all the modes, most of which carry little heat, the phonons' widths are on average 36.0% of their frequencies, and would be 3.3% without four-phonon scattering. Four-phonon collisions make 41% of the scattering of those that carry the heat.", "Half of the heat is carried by phonons below 40 cm⁻¹, and nine tenths below 148, in a spectrum that reaches 3709 and whose widest gap runs from 1654 to 3059. Half is carried by free paths of over 4.8 nm, in modes that hold 0.73% of the heat capacity. Half is carried by phonons that are faster than 2.1 km/s, and half by those that live longer than 2.5 ps. These medians follow whichever modes still carry the heat, so more scattering can raise them.", "By frequency, in steps of 50 cm⁻¹ from zero, the shares of the heat are 72, 16, 2, 1, 1, 0, 1 and 3%, with 4% above 400. By branch, counted from the lowest at each wavevector, the first 6 carry 18, 44, 18, 3, 1 and 1%, and the other 120 together 15%.", "These are the 8 modes with the largest shares of the heat on this mesh of 90 wavevectors, each with its number of equivalent wavevectors, its frequency, speed and lifetime, and their joint share: branch 2 at q = (0, 1/3, 0), ×2, 26 cm⁻¹, 2.5 km/s, 7.5 ps, 8.0%; branch 2 at q = (0, 1/3, 1/5), ×4, 33 cm⁻¹, 2.2 km/s, 4.4 ps, 6.2%; branch 3 at q = (0, 1/3, 0), ×2, 36 cm⁻¹, 3.4 km/s, 3.3 ps, 6.2%; branch 1 at q = (1/3, 0, 0), ×2, 30 cm⁻¹, 2.4 km/s, 3.9 ps, 4.9%; branch 2 at q = (1/3, 0, 0), ×2, 32 cm⁻¹, 2.4 km/s, 3.4 ps, 4.5%; branch 2 at q = (1/3, 2/3, 1/5), ×8, 44 cm⁻¹, 2.0 km/s, 2.5 ps, 4.4%; branch 2 at q = (1/3, 0, 1/5), ×4, 39 cm⁻¹, 2.1 km/s, 2.6 ps, 3.9%; branch 1 at q = (0, 0, 1/5), ×2, 24 cm⁻¹, 2.5 km/s, 4.0 ps, 3.6%. The modes nearest Γ also stand for the longer waves that the mesh misses, so their shares, and those of the lowest frequencies, depend on the mesh. The four-phonon rates are sampled at random, so the lifetime and share of a mode that is scattered mostly that way can be far off.", "It would be 22% higher without four-phonon scattering, the same with one isotope of each element, and the same by relaxation times. Tunnelling between modes gives 88% of it, or 1.9 W/(m K), which is left out of the shares of the heat above. Our own correction for the longest sound waves, which phono3py's mesh samples poorly, gives 3% of the conductivity. In grains of 100 nm, whose walls scatter every phonon, it is 2.15 W/(m K), or 99% as much. That includes 1.9 W/(m K) of tunnelling, which was calculated again with the walls' scattering added to the modes' widths. Of the heat in those grains, tunnelling aside, half is carried below 41 cm⁻¹ and nine tenths below 179, and the lowest three branches carry 79%. Tunnelling isn't calculated again for the mean values without four-phonon scattering and with one isotope of each element, but is held at 1.9 W/(m K).", "By the fitted force constants, the lowest optical mode at Γ is 55 cm⁻¹, with 68% of its kinetic energy on F (42% on F1 and 26% on F2) and 10% on C; and the lowest mode of the waves that double the cell, at the zone-boundary point q = (1, 0, 0) ≡ (0, 1, 0), is 16 cm⁻¹, with 54% of its kinetic energy on F (36% on F1 and 19% on F2) and 21% on C. Under 40 cm⁻¹ the fit can be off by tens of cm⁻¹, and can hide a weak instability. A mode can be low because its atoms are heavy, so these shares needn't show which atom is held most loosely.", "At 300 K its phonons are strongly damped. Heat then also shifts their frequencies, which is left out, and can change the value by a third or more. The widths and the four-phonon share may be too high, and the conductivity too low, since the crystal has stiff bonds, with phonons up to 3709 cm⁻¹, and where such bonds swing, as in a molecular ion, this method can overstate four-phonon scattering. Hydrogen's zero-point motion is large, and its effect on the force constants is left out. In our test, r²SCAN gave LiH 1.5 times its measured conductivity, and NaH 3 times a pressed pellet's.", "In its harmonic spectrum, by frozen waves, a mode at Γ or on the zone's boundary is too soft, beside the calculation's noise, to be sure of its frequency or that it's real."]}, "run_times": {"this_property": ["Drawing of randomly displaced supercells: 4 s on 4 vCPUs (AMD EPYC).", "r²SCAN+rVV10 single point, 40 runs: from 7 s (126 atoms, 4 k-points) to 35 s (210 atoms, 2×2×2 k-mesh) on 16 vCPUs, summing to 10 min.", "r²SCAN DFPT permittivity and Born charges with their ground state (42 atoms, 36 k-points, further k-points of its own for the field's response): 14 s on 16 vCPUs (AMD EPYC).", "phono3py and FourPhonon, phonon Boltzmann transport with three-phonon scattering and randomly sampled four-phonon processes, after a fit of force constants to given forces (42 atoms, 90 three-phonon q-points): 7.2 min on 16 vCPUs (AMD EPYC).", "Together these used 4.7 vCPU-hours."]}}